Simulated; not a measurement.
{"formula": "NaSb", "space_group": "P2_1/c", "property": "Bader charges", "method": {"name": "r²SCAN+rVV10, with Bader's analysis of the density", "program": "our DFT code", "known_error": "In our tests on over 100 crystals, our DFT code's and VASP's mean charges of an element differed by 0.01 e in the median, and by about 0.3 e at most, in perchlorates, where our DFT code's match a calculation with all the electrons."}, "notes": ["A Bader charge is not an oxidation state: in a salt it's usually smaller, and in an alloy it also counts how the atoms share the space.", "Our own script averages the atoms' charges, and gives any maximum of the density on a bond between two like atoms of a non-metal or metalloid to those atoms.", "The values leave out spin–orbit coupling.", "The remaining notes are on the crystal's structure and ground state.", "Without spin–orbit coupling, a narrow gap in r²SCAN+rVV10 of a compound of Sb, Te, Hg or Tl can be too wide as well as too narrow."], "caution": "The crystal's structure or ground state is in some doubt; see the notes after the results.", "structure": {"cell": {"a": 6.731, "b": 6.299, "c": 12.37, "beta": 117.12}, "sites": [["Na", "4e", 0.23, 0.0999, 0.3263], ["Na", "4e", 0.233, 0.6625, 0.5404], ["Sb", "4e", 0.2911, 0.1617, 0.6036], ["Sb", "4e", 0.3049, 0.598, 0.2966]], "relaxed_in": "r²SCAN+rVV10", "starting_structure": "a measured one from the Crystallography Open Database"}, "values": {"mean_charges_e": {"Na": 0.82, "Sb": -0.82}, "mean_basin_volumes_Å3": {"Na": 10.6, "Sb": 47.7}}, "ground_state": {"method": "r²SCAN+rVV10", "program": "our DFT code", "energy_above_hull_meV_per_atom": 0, "magnetic_order": "none"}, "notes_on_the_results": {"notes": ["The remaining notes are on the crystal's structure and ground state.", "Only estimates put some other structures of this formula higher, so one may still be lower. They rest partly on a stored DFT result in ABINIT's r²SCAN, shifted by a fit to the scale of our DFT code's r²SCAN+rVV10, and partly on a structure that a learned potential relaxed, and DFT didn't."]}, "run_times": {"this_property": ["Our DFT code, r²SCAN+rVV10 single point with Bader charges (16 atoms, 90 k-points): 16 s on 16 vCPUs (AMD EPYC)."]}}